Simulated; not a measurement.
{"formula": "LaY2Pd2", "space_group": "P4/mbm", "property": "Bader charges", "method": {"name": "r²SCAN, with Bader's analysis of the density", "program": "our DFT code", "known_error": "In our tests on over 100 crystals, our DFT code's and VASP's mean charges of an element differed by 0.01 e in the median, and by about 0.3 e at most, in perchlorates, where our DFT code's match a calculation with all the electrons."}, "notes": ["A Bader charge is not an oxidation state: in a salt it's usually smaller, and in an alloy it also counts how the atoms share the space.", "Our own script averages the atoms' charges, and gives any maximum of the density on a bond between two like atoms of a non-metal or metalloid to those atoms.", "Electrons between the atoms, as in an electride, count as an atom's unless the density has a maximum there."], "values": {"mean_charges_e": {"La": 0.65, "Y": 1.52, "Pd": -1.84}, "mean_basin_volumes_Å3": {"La": 28.8, "Y": 17.9, "Pd": 30.2}}, "structure": {"cell": {"a": 7.884, "c": 4.02}, "sites": [["La", "2a", 0, 0, 0], ["Y", "4h", 0.1598, 0.6598, 0.5], ["Pd", "4g", 0.3703, 0.8703, 0]], "relaxed_in": "r²SCAN", "starting_structure": "a calculated one from the Alexandria database"}, "ground_state": {"method": "r²SCAN", "program": "our DFT code", "energy_above_hull_meV_per_atom": 82, "magnetic_order": "none"}, "run_times": {"this_property": ["Our DFT code, r²SCAN single point with Bader charges (10 atoms, 350 k-points): 31 s on 4 vCPUs (AMD EPYC)."]}}